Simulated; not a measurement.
{"formula": "Ti4Co4Ge7", "space_group": "I4/mmm", "property": "relaxed structure and formation energy", "method": {"name": "r²SCAN", "program": "dft", "known_error": "On alloys and other crystals with few anions or none in our tests, it missed measured formation enthalpies by 0.05 eV per atom and volumes by 1.5% on average. Its competing phases and elements may have used one too. Put on one zero, their energies agreed within 0.13 meV per atom in nine of ten, but about one magnetic run in fifty ended in another state."}, "notes": ["A learned potential took the relaxation's first steps, and DFT finished it. No distortion of lower symmetry was looked for, except any that an order of spins or orbitals brings, so the crystal may be unstable against one.", "The hull is built from a list of measured and predicted phases of these elements, in the same method. Most of those were relaxed by a learned potential and then loosely by DFT, which in a few left the potential's cell as it was.", "In our tests the cohesive energies of 22 transition metals missed by 0.4 eV per atom on average, and a compound carries its elements' errors in proportion.", "The states at the Fermi level are averaged over about 0.1 eV.", "A label such as Ti1 counts that element's sites, in the structure's order.", "The formation energy is relative to ω-Ti (lower in r²SCAN than its usual form), ferromagnetic fcc Co (lower in r²SCAN than its usual form) and diamond Ge.", "Our list of phases has no other structure of this formula, so none was compared.", "r²SCAN puts the magnetic metals Cr, Fe and Co too low in energy beside many of their compounds, so one that has been made can seem unstable, most of all where that element is among its competing phases. In our tests, the formation energies of CoSb, Co₂P, Zr₂Co, HfCo₂, FeGe, FeSi and Cr₃Si lay about 0.1 to 0.2 eV per atom above measured ones, but those of Pt's alloys with Cr or Fe (CrPt₃, FePt, FePt₃ and Fe₃Pt) lay about as far below."], "structure": {"cell": {"a": 12.773, "c": 5.048}, "sites": [["Ti", "8h", 0.3631, 0.3631, 0], ["Ti", "8i", 0.1922, 0, 0], ["Co", "16k", 0.15, 0.65, 0.25], ["Ge", "4e", 0, 0, 0.251], ["Ge", "8h", 0.2033, 0.2033, 0], ["Ge", "8i", 0.4031, 0, 0], ["Ge", "8j", 0.215, 0.5, 0]], "relaxed_in": "r²SCAN", "before_relaxation": {"source": "a calculated one from the Materials Project", "space_group": "I4/mmm", "cell": {"a": 12.862, "c": 5.091}, "sites": [["Ti", "8h", 0.3632, 0.3632, 0], ["Ti", "8i", 0.1919, 0, 0], ["Co", "16k", 0.1506, 0.6506, 0.25], ["Ge", "4e", 0, 0, 0.2507], ["Ge", "8h", 0.2022, 0.2022, 0], ["Ge", "8i", 0.4032, 0, 0], ["Ge", "8j", 0.2162, 0.5, 0]]}}, "values": {"formation_energy_eV_per_atom": -0.443, "energy_above_hull_meV_per_atom": 16, "cohesive_energy_eV_per_atom": 4.76, "band_gap_eV": 0.0, "states_at_fermi_level_per_eV_per_atom": 0.56, "unenhanced_sommerfeld_coefficient_mJ_per_K2_per_mol_of_atoms": 1.32, "density_g_per_cm3": 7.55, "volume_Å3_per_atom": 13.73, "magnetic_order": "none", "dimensions_of_bonding": 3, "is_polar": false, "nearest_neighbours_Å": {"Co–Ge": 2.36, "Ge–Ge": 2.48, "Ti–Ge": 2.58}, "neighbours": {"Ti1": "7 Ge at 2.58 to 2.89 Å, 4 Co at 3.00 Å and 4 Ti at 3.15 Å", "Ti2": "7 Ge at 2.60 to 2.79 Å, 4 Co at 3.05 Å and 6 Ti (4 at 3.15 and 2 at 3.47 Å)", "Co": "6 Ge (2 at 2.36, 2 at 2.39 and 2 at 2.44 Å), 2 Co at 2.52 Å and 4 Ti (2 at 3.00 and 2 at 3.05 Å) [distorted icosahedron]", "Ge1": "2 Ge at 2.51 and 2.53 Å and 8 Ti (4 at 2.76 and 4 at 2.77 Å)", "Ge2": "4 Co at 2.36 Å and 5 Ti (2 at 2.60, 2 at 2.79 and 1 at 2.89 Å)", "Ge3": "4 Co at 2.39 Å, 1 Ge at 2.48 Å and 1 Ti at 2.69 Å", "Ge4": "4 Co at 2.44 Å and 4 Ti (2 at 2.58 and 2 at 2.79 Å)"}, "lowest_mixture_of_other_formulas": [{"formula": "TiCoGe", "space_group": "Ima2", "share_of_atoms": 0.8, "formation_energy_eV_per_atom": -0.574, "structure_is_by_analogy": true}, {"formula": "Ge", "share_of_atoms": 0.2}], "energy_above_that_mixture_meV_per_atom": 16}, "notes_on_the_results": {"notes": ["The relaxed crystal is itself among the listed phases, one from the Materials Project, and the Materials Project or the COD lists a sample in its space group.", "No lower state came from starting with parallel or opposed spins."]}, "run_times": {"relaxation_and_ground_state": ["The learned potential PET-OMat, first guess at the structure, which DFT may not use (30 atoms): 11 s on 4 vCPUs (AMD EPYC).", "r²SCAN single point, 11 runs (30 atoms): from 37 s (24 k-points, spin-polarised) to 3.2 min (81 k-points, spin-polarised, light settings) on 4 vCPUs (Intel Xeon), summing to 14 min.", "r²SCAN single point, 2 runs (spin-polarised, light settings): 4 s (30 atoms, 81 k-points) and 4 s (60 atoms, 40 k-points) on one H100 GPU.", "r²SCAN relaxation (30 atoms, 80 k-points, 5 steps): 42 s on 4 vCPUs (AMD EPYC 9R45).", "r²SCAN single point with band energies (30 atoms, 135 k-points, bands at 82 k-points): 3 s on one H100 GPU.", "Together these used 59 vCPU-minutes and 12 s of an H100."]}}